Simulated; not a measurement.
{"formula": "Zr12Co6In", "space_group": "Im-3", "property": "optical response and colour of a metal", "method": {"name": "r²SCAN", "program": "dft", "known_error": "In our tests on 21 metals, its reflectance near 633 nm missed the measured one by 4 percentage points in the median, but by 19 to 28 in copper, TiN and AuAl₂, and in an earlier test by 38 in VN."}, "notes": ["The spectrum is that of independent particles, without local fields or spin–orbit coupling. The free electrons' damping isn't calculated, but taken as 0.1 eV. The transitions between bands are smeared by 0.1 eV, and their lifetimes, which would smooth peaks and dips, are left out.", "A reflectance is a flat surface's at normal incidence, and the colour is that of its mirror reflection in daylight. They and ε are means over polarisations. The film is free-standing and has that mean ε, and the sunlight is AM1.5G. The sphere is far smaller than the wavelength, and a value for a range is a mean over photon energy. The dip is the lowest clear local minimum from 390 to 750 nm, and its place is only rough.", "The lowest plasmon is taken as the first energy at which ε₁ rises through zero with an ε₂ under 2, or under 5 if that zero is sharp. The strongest peak of energy loss can lie far higher. Over 8 eV ε₁ often grazes zero, so the plasmon can be many eV wide, and another zero could have counted. Its energy hasn't been tested against measurement.", "The remaining notes are on the crystal's structure and ground state.", "r²SCAN puts the magnetic metals Cr, Fe and Co too low in energy beside many of their compounds, so one that has been made can seem unstable, most of all where that element is among its competing phases."], "values": {"unscreened_plasma_energy_of_free_electrons_eV": 2.04, "lowest_plasmon_eV": 16.3, "interband_onset_eV": null, "reflectance_percent": {"450 nm": 57, "550 nm": 53, "633 nm": 54, "650 nm": 54}, "permittivity_at_633_nm": {"ε1": 2.3, "ε2": 23}, "dip_in_reflectance": {"wavelength_nm": 540, "reflectance_percent": 53}, "interband_ε2": {"0.5 eV": 67, "0.75 eV": 52, "1 eV": 47, "1.25 eV": 41, "1.5 eV": 30, "2 eV": 23, "3 eV": 17, "5 eV": 8.3}, "colour_CIELAB": {"L*": 78, "a*": 2, "b*": -3, "C*": 3}, "sunlight_absorbed_by_an_opaque_piece_percent": 41, "daylight_through_a_10_nm_film_percent": 20, "absorption_of_a_small_sphere_in_water_um2_per_um3": {"400 to 700 nm": 12, "700 to 1350 nm": 4.3}, "mean_interband_ε2_from_800_to_2500_nm": 46}, "structure": {"cell": {"a": 9.009}, "sites": [["Zr", "24g", 0, 0.1862, 0.3037], ["Co", "12e", 0.1376, 0, 0.5], ["In", "2a", 0, 0, 0]], "relaxed_in": "r²SCAN", "starting_structure": "a calculated one from the Alexandria database"}, "ground_state": {"method": "r²SCAN", "program": "dft", "energy_above_hull_meV_per_atom": 105, "magnetic_order": "none"}, "notes_on_the_results": {"notes": ["The mean ε₁ first rises through zero at 0.45 eV, but with an ε₂ of 75 that is too damped to count as a plasmon. The lowest zero that is sharp, or has little loss, is the plasmon at 16.30 eV.", "The mean ε₂ of the transitions between bands is already over 1 at 0.3 eV, the lowest energy that is looked at, so no onset is given. A clear window, in which it stays under 1 just above the plasmon, is looked for only where the plasmon lies under 5 eV.", "The absorption of a small sphere of it in water has no strong, clear peak between 0.5 and 5 eV, but rises to 65 μm² per μm³ by 5 eV. The sphere's plasmon needs ε₁ near −3.5 and a small ε₂."]}, "run_times": {"this_property": ["r²SCAN single point with independent-particle optics (19 atoms, 6×6×6 k-mesh, 327 bands, k·p interpolation between the k-points): 5.2 min on 4 vCPUs (Intel Xeon)."]}}